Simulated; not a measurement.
{"formula": "CuSnTeO6", "space_group": "C2/c", "property": "band gap and magnetic moments under pressure", "method": {"name": "r²SCAN, from cells of slightly less and more volume with the shape and atoms relaxed, at 0 K", "program": "dft", "known_error": "In our tests of r²SCAN on nine mostly stiff crystals without moments, the gap's dE/d ln V was on average 1.0 eV from the measured one and its dE/dP 7 meV per GPa, though a soft crystal's error per GPa can be many times that, and those tests say nothing of a magnet's slopes."}, "notes": ["The slopes leave out spin–orbit coupling, which can change them.", "The remaining notes are on the crystal's structure and ground state.", "r²SCAN can choose the wrong magnetic order, or give one to a crystal that really has none."], "caution": "The crystal's structure or ground state is in some doubt; see the notes after the results.", "values": {"gap_slope_with_pressure_meV_per_GPa": -44.8, "gap_slope_with_log_volume_eV": 3.7, "least_direct_gap_slope_with_log_volume_eV": 3.91, "log_moment_slope_with_log_volume": -0.07, "hydrostatic_bulk_modulus_GPa": 82.5}, "structure": {"cell": {"a": 5.086, "b": 9.291, "c": 9.004, "beta": 90.58}, "sites": [["Cu", "4a", 0, 0, 0], ["Sn", "4e", 0, 0.3067, 0.25], ["Te", "4e", 0, 0.6348, 0.25], ["O", "8f", 0.1587, 0.4816, 0.3661], ["O", "8f", 0.1665, 0.2183, 0.8652], ["O", "8f", 0.1846, 0.1426, 0.3735]], "relaxed_in": "r²SCAN", "starting_structure": "a calculated one from the Alexandria database"}, "ground_state": {"method": "r²SCAN", "program": "dft", "energy_above_hull_meV_per_atom": 82, "band_gap_eV": 1.25, "band_gap_with_spin_orbit_eV": 1.24, "magnetic_order": "antiferromagnetic"}, "notes_on_the_results": {"notes": ["With 2% less and more volume (steps of 0.02 in ln V), and the shape and atoms relaxed, in the same magnetic order, the pressure changes by +1.84 and −1.46 GPa, which is a bulk modulus of 82.5 GPa. Each 1% of volume changes a by 0.01%, b by 0.35% and c by 0.64%, and the angles too.", "The r²SCAN gap changes by −81 meV when squeezed and by +67 meV when stretched, so dE/d ln V is 3.70 eV and dE/dP is −44.8 meV per GPa.", "The least direct gap changes by −84 meV when squeezed and by +72 meV when stretched, so its dE/d ln V is 3.91 eV and its dE/dP is −47.4 meV per GPa.", "The integral of the spin density's size, which is 0.11 μB per atom, changes by +0.09% when squeezed and by −0.20% when stretched, so d ln m/d ln V is −0.07.", "The remaining notes are on the crystal's structure and ground state.", "The crystal's relaxation began in space group P-31c with 18 atoms in the primitive cell, and didn't keep that symmetry.", "Against the structure on which the magnetic orders were first compared, the lowest one's relaxation strains the crystal by up to 2.9% and shifts atoms by up to 0.36 Å.", "Without a U, the gap in r²SCAN of a compound with moments on an open d shell can be several times too narrow."]}, "run_times": {"this_property": ["r²SCAN relaxation in a fixed cell, 9 runs (72 atoms, 56 k-points, spin-polarised): from 3.0 min (2 steps) to 8.9 min (5 steps) on 16 vCPUs (Intel Xeon), summing to 54 min.", "r²SCAN single point with band energies, 3 runs (72 atoms, 56 k-points, spin-polarised): from 95 s (bands at 26 k-points) to 4.2 min (bands at 32 k-points) on 16 vCPUs, summing to 8.6 min.", "Together these used 17 vCPU-hours."]}}